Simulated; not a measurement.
{"subject": "Diffusion of Mo along the coincidence interface of Cu(111) with Ta-terminated WC-type TaN(0001)", "series": ["Solutes and the host's own atoms diffusing along the coincidence interface of Cu(111) with Ta-terminated WC-type TaN(0001), in which the moving element changes", "Diffusion of Mo along interfaces of Cu (fcc), in which the liner or cap changes"], "method": "Plane-wave PAW r²SCAN, at a cutoff of 510 eV, with no spin–orbit coupling, zero-point energy, tunnelling or entropy. The periodic cell has 147 sites and one defect, 8.8 Å from its images. Its size is fixed, as are the atoms at its second interface, 14.7 Å away through the Cu and 11.0 Å on the other side. The perfect crystal's cell has 108 sites, and meshes that are about as dense. A learned potential proposed the defect's forms and the hops between them, some of several atoms at once, from 4.5 Å into the Cu, where heights are negative, to 1.0 Å beyond the interface. The guest wasn't tried on the sites of the TaN or inside that, where it may lie lower. An optimiser of ours then relaxed on r²SCAN's forces the forms that might be lowest, and the forms and saddles of the lowest routes, aiming at 0.03 eV/Å, on 6 k-points and with a Gaussian smearing of 0.25 eV. It passed by those of the host's hops that the potential, corrected by the case's DFT results, put about 0.3 eV or more under their route's top. Hops in which atoms pass from site to site in a ring round the cell were left out. Each relaxed hop was traced from end to end, in steps that move no atom by more than about 1 Å, so a short one may have no points but its ends and its top. No frequencies were calculated. Each energy is a single point on 33 k-points, with a search for lower electronic states, extrapolated from a smearing of 0.15 eV. There the program solves a few k-points and interpolates to the rest, and the search's trials take a coarser mesh. The other methods are such single points on r²SCAN's deciding structures, on 33 k-points, scaled to their own volume of Cu: PBEsol (480 eV, lengths × 0.9964) and RPBE (480 eV, lengths × 1.0269). Lengths, charges and moments are r²SCAN's. A route is a chain of hops that carries Mo on without end, at least partly along the named direction, and its migration barrier is its highest point over that defect's lowest form. A guest and its vacancy or extra atom travel together, within about half the cell's width, so routes on which they part are left out. Each activation energy counts from the lowest state in its own cell, so where the interface binds the mover it can have a higher one than the crystal and still carry more. An activation energy adds the cost of forming that defect from the lowest state of Mo in the same cell, with the host's atoms taken from or given to the perfect crystal.", "known_errors": "In random cases without a gap, a second search, twice as hard and on another potential, changed the easiest direction's value by 0.03 eV on average (2% of the mean value), and by over 0.1 eV in 4 of 32, and the other direction's by 0.02 eV on average (1% of the mean value), and by over 0.1 eV in 3 of 32. In tests, mostly of metals' grain boundaries, a new search in a cell of about twice the area changed the easiest direction's value by 0.15 eV on average (8% of the mean value), and by over 0.1 eV in 7 of 12, and the other direction's by 0.13 eV on average (6% of the mean value), and by over 0.1 eV in 3 of 11. One ordered boundary or interface at 0 K isn't a real one, which is more disordered and has many routes.", "lab_check": "This sort missed its lab check, of activation energies along wires' interfaces. Differences between liners or caps were off by 0.39 eV, or 128% of their measured size. Real liners and caps are often amorphous, and ours are crystals.", "clean_interface": {"method": "r²SCAN", "surface_cells_of_wire_and_partner": [4, 3], "angle_between_their_shortest_lattice_vectors_deg": 30.0, "wire_strain_percent": 0, "partner_principal_strains_percent": [-0.6, -0.6], "wire_thickness_A": 14.7, "partner_thickness_A": 11.0, "wire_atoms_in_a_full_layer": 12, "wire_atoms_added_at_the_interface": 0, "wires_outer_layers": [{"atoms": 12, "spacing_from_the_partners_first_layer_A": 2.31}], "pairs_across_the_interface": {"Cu-N": {"shortest_A": 3.84}, "Cu-Ta": {"shortest_A": 2.54, "within_3.62_A": {"pairs_per_nm2": 54.2, "mean_A": 2.9}}}, "work_of_separation_J_m2": 3.86, "work_of_parting_one_layer_within_the_wire_J_m2": 3.1, "found_by": "learned potentials' searches over translations and the number of the wire's atoms, with the lowest forms relaxed in r²SCAN. The orientation and termination were chosen, and the interface was kept sharp."}, "doubts": ["Some of these results are doubtful; see the notes after them."], "in_the_perfect_crystal": [{"defect": "Mo on a site", "searched": {"PET-MAD": {"starts": 5, "forms": 1}, "r²SCAN": {"forms": 1}}, "forms": [{"form": "A", "Mo": {"neighbours_A": {"Cu": [2.57, 2.57, 2.57, 2.57, 2.57, 2.57, 2.57, 2.57, 2.57, 2.57, 2.57, 2.57]}, "next_atom_beyond_those_A": 3.57, "Voronoi_volume_A3": 12.0, "from_the_nearest_Cu_site_A": 0.0, "Bader_charge_e": 0.55, "moment_muB": 0.0}, "over_the_lowest_form_eV": {"r²SCAN": 0.0}}], "lowest_form_over_the_lowest_state_of_Mo_here_eV": {"r²SCAN": 0.0, "PBEsol": 0.0, "RPBE": 0.0}}, {"defect": "Mo in place of Cu, with one Cu vacancy", "searched": {"PET-MAD": {"starts": 20, "forms": 6, "paths": 9}, "r²SCAN": {"forms": 6, "paths": 2}}, "forms": [{"form": "A", "Mo": {"neighbours_A": {"Cu": [2.56, 2.57, 2.57, 2.57, 2.57, 2.57, 2.57, 2.58, 2.58, 2.58, 2.58, 2.58]}, "next_atom_beyond_those_A": 3.56, "Voronoi_volume_A3": 12.1, "from_the_nearest_Cu_site_A": 0.02, "Bader_charge_e": 0.55, "moment_muB": 0.0}, "emptiest_Cu_site_before_it_was_emptied": {"neighbours_A": {"Cu": [2.53, 2.53, 2.53, 2.53, 2.53, 2.53, 2.53, 2.53, 2.53, 2.53, 2.53, 2.53]}, "next_atom_beyond_those_A": 3.58, "Voronoi_volume_A3": 11.4}, "nearest_atom_to_that_site_now_A": 2.47, "Mo_to_that_A": 4.36, "over_the_lowest_form_eV": {"r²SCAN": 0.0}}, {"form": "B", "Mo": {"neighbours_A": {"Cu": [2.56, 2.57, 2.57, 2.57, 2.57, 2.57, 2.57, 2.57, 2.57, 2.57, 2.57, 2.57]}, "next_atom_beyond_those_A": 3.57, "Voronoi_volume_A3": 12.0, "from_the_nearest_Cu_site_A": 0.0, "Bader_charge_e": 0.54, "moment_muB": 0.06}, "emptiest_Cu_site_before_it_was_emptied": {"neighbours_A": {"Cu": [2.53, 2.53, 2.53, 2.53, 2.53, 2.53, 2.53, 2.53, 2.53, 2.53, 2.53, 2.53]}, "next_atom_beyond_those_A": 3.58, "Voronoi_volume_A3": 11.4}, "nearest_atom_to_that_site_now_A": 2.49, "Mo_to_that_A": 3.58, "over_the_lowest_form_eV": {"r²SCAN": 0.06}}, {"form": "C", "Mo": {"neighbours_A": {"Cu": [2.53, 2.53, 2.53, 2.53, 2.57, 2.57, 2.61, 2.61, 2.61, 2.61, 2.63]}, "next_atom_beyond_those_A": 3.44, "Voronoi_volume_A3": 13.1, "from_the_nearest_Cu_site_A": 0.12, "Bader_charge_e": 0.57, "moment_muB": 0.87}, "emptiest_Cu_site_before_it_was_emptied": {"neighbours_A": {"Cu": [2.53, 2.53, 2.53, 2.53, 2.53, 2.53, 2.53, 2.53, 2.53, 2.53, 2.53, 2.53]}, "next_atom_beyond_those_A": 3.58, "Voronoi_volume_A3": 11.4}, "nearest_atom_to_that_site_now_A": 2.4, "Mo_to_that_A": 2.4, "over_the_lowest_form_eV": {"r²SCAN": 0.06}}, {"form": "D", "Mo": {"neighbours_A": {"Cu": [2.56, 2.56, 2.57, 2.57, 2.57, 2.57, 2.58, 2.58, 2.58, 2.58, 2.59, 2.6]}, "next_atom_beyond_those_A": 3.56, "Voronoi_volume_A3": 12.1, "from_the_nearest_Cu_site_A": 0.02, "Bader_charge_e": 0.55, "moment_muB": 0.46}, "emptiest_Cu_site_before_it_was_emptied": {"neighbours_A": {"Cu": [2.53, 2.53, 2.53, 2.53, 2.53, 2.53, 2.53, 2.53, 2.53, 2.53, 2.53, 2.53]}, "next_atom_beyond_those_A": 3.58, "Voronoi_volume_A3": 11.4}, "nearest_atom_to_that_site_now_A": 2.43, "Mo_to_that_A": 5.03, "over_the_lowest_form_eV": {"r²SCAN": 0.07}}], "lowest_form_over_the_lowest_state_of_Mo_here_eV": {"r²SCAN": 1.12, "PBEsol": 1.21, "RPBE": 0.97}, "main_hops": [{"hop": 1, "between_forms": ["C", "C"], "atoms_that_move_A": [["Mo", 2.28]], "Mo_at_the_top": {"neighbours_A": {"Cu": [2.43, 2.43, 2.43, 2.44, 2.75, 2.76, 2.76, 2.76]}, "next_atom_beyond_those_A": 3.27, "Voronoi_volume_A3": 15.1, "Bader_charge_e": 0.64, "moment_muB": 1.7}, "top_over_its_two_ends_eV": {"r²SCAN": [0.79, 0.79]}, "top_over_the_lowest_form_eV": {"r²SCAN": 0.86}}], "lowest_route_in_any_direction": {"hops_in_a_repeat": 5, "repeat_A": 2.53, "highest_hop": 1, "migration_barrier_eV": {"r²SCAN": 0.86, "PBEsol": 0.96, "RPBE": 0.9}}}, {"defect": "Mo as an interstitial, or on a site beside an interstitial Cu atom", "not_calculated": "The learned potential put this defect's forms, and any routes that it found, over 1 eV above another's."}], "at_the_interface": [{"defect": "Mo on a site", "searched": {"PET-MAD": {"starts": 20, "forms": 6}, "r²SCAN": {"forms": 1}}, "forms": [{"form": "A", "Mo": {"height_A": -1.08, "neighbours_A": {"Cu": [2.46, 2.58, 2.6, 2.61, 2.62, 2.62, 2.67, 2.68, 2.71], "Ta": [2.51, 3.04, 3.05]}, "next_atom_beyond_those_A": 3.48, "Voronoi_volume_A3": 13.4, "from_the_nearest_Cu_site_A": 0.09, "Bader_charge_e": 0.2, "moment_muB": 0.0}, "over_the_lowest_form_eV": {"r²SCAN": 0.0}}], "lowest_form_over_the_lowest_state_of_Mo_here_eV": {"r²SCAN": 0.0, "PBEsol": 0.0, "RPBE": 0.0}}, {"defect": "Mo in place of Cu, with one Cu vacancy", "searched": {"PET-MAD": {"starts": 96, "forms": 71, "paths": 150}, "r²SCAN": {"forms": 8, "paths": 8, "further_tops_looked_at": 10}}, "forms": [{"form": "A", "Mo": {"height_A": -1.0, "neighbours_A": {"Cu": [2.54, 2.59, 2.59, 2.71, 2.74, 2.89, 2.9, 2.92, 3.11, 3.29, 3.3], "Ta": [2.59, 2.81, 2.82]}, "next_atom_beyond_those_A": 3.63, "Voronoi_volume_A3": 14.9, "from_the_nearest_Cu_site_A": 0.45, "Bader_charge_e": 0.15, "moment_muB": 0.0}, "emptiest_Cu_site_before_it_was_emptied": {"height_A": -1.12, "neighbours_A": {"Cu": [2.36, 2.36, 2.36, 2.57, 2.57, 2.57, 2.7, 2.7, 2.7], "Ta": [2.82, 2.82, 2.82]}, "next_atom_beyond_those_A": 3.6, "Voronoi_volume_A3": 12.3}, "nearest_atom_to_that_site_now_A": 1.68, "Mo_to_that_A": 1.94, "over_the_lowest_form_eV": {"r²SCAN": 0.0}}, {"form": "B", "Mo": {"height_A": -1.06, "neighbours_A": {"Cu": [2.45, 2.54, 2.65, 2.66, 2.72, 2.73, 2.8, 2.88], "Ta": [2.54, 2.92, 2.92]}, "next_atom_beyond_those_A": 3.29, "Voronoi_volume_A3": 14.6, "from_the_nearest_Cu_site_A": 0.19, "Bader_charge_e": 0.12, "moment_muB": 0.0}, "emptiest_Cu_site_before_it_was_emptied": {"height_A": -1.12, "neighbours_A": {"Cu": [2.36, 2.36, 2.36, 2.57, 2.57, 2.57, 2.7, 2.7, 2.7], "Ta": [2.82, 2.82, 2.82]}, "next_atom_beyond_those_A": 3.6, "Voronoi_volume_A3": 12.3}, "nearest_atom_to_that_site_now_A": 1.28, "Mo_to_that_A": 4.38, "host_atoms_well_off_their_sites": 1, "over_the_lowest_form_eV": {"r²SCAN": 0.27}}, {"form": "C", "Mo": {"height_A": -1.06, "neighbours_A": {"Cu": [2.42, 2.52, 2.53, 2.53, 2.6, 2.71, 2.71, 2.85], "Ta": [2.58, 2.8]}, "next_atom_beyond_those_A": 3.15, "Voronoi_volume_A3": 13.7, "from_the_nearest_Cu_site_A": 0.44, "Bader_charge_e": 0.15, "moment_muB": -0.0}, "emptiest_Cu_site_before_it_was_emptied": {"height_A": -1.12, "neighbours_A": {"Cu": [2.36, 2.36, 2.36, 2.57, 2.57, 2.57, 2.7, 2.7, 2.7], "Ta": [2.82, 2.82, 2.82]}, "next_atom_beyond_those_A": 3.6, "Voronoi_volume_A3": 12.3}, "nearest_atom_to_that_site_now_A": 1.46, "Mo_to_that_A": 2.88, "host_atoms_well_off_their_sites": 3, "over_the_lowest_form_eV": {"r²SCAN": 0.39}}], "lowest_form_over_the_lowest_state_of_Mo_here_eV": {"r²SCAN": 0.54, "PBEsol": 0.62, "RPBE": 0.51}, "main_hops": [{"hop": 1, "between_forms": ["one that isn't listed", "one that isn't listed"], "atoms_that_move_A": [["Mo", 2.14], ["Cu", 1.67], ["Cu", 0.96], ["Cu", 0.86]], "Mo_at_the_top": {"height_A": -1.03, "neighbours_A": {"Cu": [2.48, 2.53, 2.58, 2.67, 2.8, 2.95], "Ta": [2.54, 2.78, 3.07]}, "next_atom_beyond_those_A": 3.14, "Voronoi_volume_A3": 15.8, "Bader_charge_e": 0.12, "moment_muB": -0.0}, "top_over_the_lowest_form_eV": {"r²SCAN": 0.87}}, {"hop": 2, "between_forms": ["C", "B"], "atoms_that_move_A": [["Mo", 2.33], ["Cu", 1.75], ["Cu", 1.45], ["Cu", 1.16], ["Cu", 0.82]], "Mo_at_the_top": {"height_A": -1.02, "neighbours_A": {"Cu": [2.46, 2.47, 2.57, 2.59, 2.6, 2.66], "Ta": [2.63, 2.67]}, "next_atom_beyond_those_A": 3.0, "Voronoi_volume_A3": 14.4, "Bader_charge_e": 0.13, "moment_muB": -0.0}, "top_over_its_two_ends_eV": {"r²SCAN": [0.51, 0.63]}, "top_over_the_lowest_form_eV": {"r²SCAN": 0.9}}], "lowest_route_along_[-101]": {"highest_hop": 2, "migration_barrier_eV": {"r²SCAN": 0.9, "PBEsol": 0.94, "RPBE": 0.8}}, "lowest_route_along_[1-21]": {"highest_hop": 2, "migration_barrier_eV": {"r²SCAN": 0.9, "PBEsol": 0.94, "RPBE": 0.8}}}, {"defect": "Mo as an interstitial, or on a site beside an interstitial Cu atom", "not_calculated": "The learned potential put this defect's forms, and any routes that it found, over 1 eV above another's."}], "result": {"in the perfect crystal": {"carried_in_r²SCAN_by": "Mo in place of Cu, with one Cu vacancy", "activation_energy_eV": {"r²SCAN": 1.97, "PBEsol": 2.17, "RPBE": 1.88}}, "along [-101]": {"carried_in_r²SCAN_by": "Mo in place of Cu, with one Cu vacancy", "activation_energy_eV": {"r²SCAN": 1.44, "PBEsol": 1.57, "RPBE": 1.31}}, "along [1-21]": {"carried_in_r²SCAN_by": "Mo in place of Cu, with one Cu vacancy", "activation_energy_eV": {"r²SCAN": 1.44, "PBEsol": 1.57, "RPBE": 1.31}}, "segregation_energy_eV_negative_if_bound": {"r²SCAN": -1.13, "PBEsol": -1.03, "RPBE": -1.1}, "easiest_top_over_the_lowest_state_in_the_perfect_crystal_eV": {"r²SCAN": 0.31, "PBEsol": 0.54, "RPBE": 0.22}, "easiest_direction_less_the_perfect_crystal_eV": {"r²SCAN": -0.53, "PBEsol": -0.6, "RPBE": -0.56}, "agreement": "The methods agree on the sign. In r²SCAN, PBEsol and RPBE the activation energy is lower along the interface. They span 0.07 eV, or 12% of the largest.", "with_the_segregation_energy_counted": {"about": "That difference plus the segregation energy is the change in the activation energy of the flux of Mo, while it's dilute and in equilibrium with the perfect crystal. A strongly bound one soon fills its sites, and then gains less.", "easiest_direction_less_the_perfect_crystal_eV": {"r²SCAN": -1.66, "PBEsol": -1.64, "RPBE": -1.66}, "agreement": "The methods agree on the sign. In r²SCAN, PBEsol and RPBE that flux has a lower activation energy along the interface. They span 0.02 eV, or 1% of the largest."}, "log10_rates": {"about": "The common logarithm of (kT/h) exp(−E/kT), per second, with that activation energy as E. The prefactor is assumed, and entropies and correlation are left out, so it may be off by a few powers of ten.", "at_100_C": {"easiest direction": {"r²SCAN": -6.6, "PBEsol": -8.3, "RPBE": -4.8, "spread": 3.5}, "perfect crystal": {"r²SCAN": -13.7, "PBEsol": -16.4, "RPBE": -12.5, "spread": 3.9}}, "at_400_C": {"easiest direction": {"r²SCAN": 2.4, "PBEsol": 1.4, "RPBE": 3.3, "spread": 1.9}, "perfect crystal": {"r²SCAN": -1.6, "PBEsol": -3.1, "RPBE": -0.9, "spread": 2.2}}}}, "structures": {"of": "Mo in place of Cu, with one Cu vacancy, at the interface, relaxed in r²SCAN", "cell_A": [[7.5849, 4.3791, 0.0], [-7.5849, 4.3791, 0.0], [0.0, 0.0, 25.7241]], "interface_at_z_A": 12.86, "symbols": "N N N Ta Ta Ta N N N Ta Ta Ta N N N Ta Ta Ta Cu Cu Cu Cu Cu Cu Cu Cu Cu Cu Cu Cu Ta Ta Ta N N N Ta Ta Ta N N N Ta Ta Ta Ta Ta Ta N N N Ta Ta Ta N N N Ta Ta Ta Ta Ta Ta N N N Ta Ta Ta N N N Ta Ta Ta Cu Cu Cu Cu Cu Cu Cu Cu Cu Cu Cu Cu Cu Cu Cu Cu Cu Cu Cu Cu Cu Cu Cu Cu Cu Cu Cu Cu Cu Cu Cu Cu Cu Cu Cu Cu Cu Cu Cu Cu Cu Cu Cu Cu Cu Cu Cu Cu Cu Cu Cu Cu Cu Cu Cu Cu Cu Cu Cu Cu Cu Cu Cu Cu Cu Cu Cu Cu Cu Cu Mo", "lowest_form_A": [[2.48, 4.38, 21.23], [2.49, 1.46, 21.23], [-0.05, 2.93, 21.23], [1.62, 0.02, 22.7], [4.19, 1.46, 22.7], [1.63, 2.9, 22.7], [-0.05, 8.76, 21.23], [-0.04, 5.84, 21.23], [-2.58, 7.31, 21.23], [-0.9, 4.4, 22.7], [1.66, 5.84, 22.7], [-0.9, 7.28, 22.7], [5.01, 8.76, 21.23], [5.01, 5.84, 21.23], [2.48, 7.31, 21.23], [4.15, 4.4, 22.7], [6.72, 5.84, 22.7], [4.15, 7.28, 22.7], [0.8, 1.46, 24.98], [-0.38, 3.5, 25.01], [2.15, 3.8, 25.01], [3.15, 1.46, 25.01], [-1.73, 5.84, 24.98], [-2.91, 7.88, 25.01], [-0.38, 8.18, 25.01], [0.62, 5.84, 25.01], [3.32, 5.84, 24.98], [2.14, 7.88, 25.01], [4.68, 8.18, 25.01], [5.68, 5.84, 25.01], [1.62, -0.0, 13.97], [4.19, 1.46, 14.01], [1.62, 2.9, 14.0], [2.47, 4.37, 15.49], [2.48, 1.45, 15.48], [-0.07, 2.92, 15.48], [1.64, -0.0, 16.89], [4.16, 1.46, 16.91], [1.63, 2.91, 16.91], [5.01, -0.0, 18.36], [2.48, 1.46, 18.35], [-0.05, 2.92, 18.35], [1.64, 0.0, 19.8], [4.16, 1.46, 19.8], [1.64, 2.92, 19.8], [-0.9, 4.39, 14.02], [1.65, 5.83, 14.02], [-0.9, 7.28, 14.02], [-0.06, 8.76, 15.45], [-0.05, 5.83, 15.5], [-2.58, 7.29, 15.5], [-0.9, 4.37, 16.91], [1.63, 5.84, 16.91], [-0.89, 7.3, 16.91], [2.48, 4.38, 18.36], [-0.05, 5.84, 18.36], [-2.58, 7.3, 18.36], [-0.89, 4.38, 19.8], [1.64, 5.84, 19.8], [-0.89, 7.3, 19.8], [4.14, 4.38, 14.03], [6.69, 5.82, 13.96], [4.15, 7.28, 14.04], [5.0, 8.75, 15.48], [5.01, 5.84, 15.49], [2.48, 7.3, 15.49], [4.16, 4.38, 16.91], [6.69, 5.84, 16.89], [4.16, 7.3, 16.91], [7.54, 4.38, 18.35], [5.01, 5.84, 18.36], [2.48, 7.3, 18.36], [4.16, 4.38, 19.8], [6.69, 5.84, 19.8], [4.16, 7.3, 19.8], [2.05, 0.72, 1.38], [0.85, 2.93, 1.37], [3.33, 2.94, 1.36], [4.59, 0.78, 1.37], [3.34, 0.03, 3.44], [2.08, 2.21, 3.44], [-0.44, 2.23, 3.44], [0.81, 0.03, 3.45], [0.83, 1.5, 5.52], [-0.43, 3.7, 5.51], [2.09, 3.69, 5.51], [3.35, 1.5, 5.51], [2.11, 0.79, 7.6], [0.83, 2.98, 7.58], [3.36, 2.98, 7.57], [4.62, 0.78, 7.58], [3.37, 0.02, 9.68], [2.1, 2.32, 9.64], [-0.43, 2.22, 9.66], [0.91, 0.07, 9.7], [3.2, 1.4, 11.69], [0.9, 1.64, 11.74], [-0.31, 3.62, 11.68], [-0.48, 5.1, 1.37], [-1.68, 7.31, 1.37], [0.81, 7.32, 1.37], [2.06, 5.16, 1.37], [0.82, 4.41, 3.44], [-0.44, 6.59, 3.44], [-2.98, 6.61, 3.44], [-1.72, 4.41, 3.44], [-1.71, 5.88, 5.5], [-2.97, 8.08, 5.5], [-0.44, 8.07, 5.52], [0.83, 5.89, 5.51], [-0.43, 5.18, 7.56], [-1.71, 7.36, 7.58], [0.84, 7.36, 7.59], [2.11, 5.16, 7.58], [0.84, 4.47, 9.64], [-0.47, 6.7, 9.63], [-2.98, 6.59, 9.64], [-1.65, 4.45, 9.62], [-0.31, 8.39, 11.78], [0.62, 6.06, 11.7], [-1.66, 5.84, 11.73], [-2.73, 7.83, 11.74], [4.57, 5.1, 1.37], [3.38, 7.31, 1.37], [5.86, 7.32, 1.36], [7.11, 5.16, 1.37], [5.87, 4.41, 3.44], [4.61, 6.59, 3.44], [2.08, 6.61, 3.44], [3.34, 4.41, 3.44], [3.36, 5.88, 5.51], [2.09, 8.08, 5.52], [4.62, 8.07, 5.51], [5.9, 5.88, 5.5], [4.66, 5.18, 7.56], [3.36, 7.35, 7.58], [5.91, 7.36, 7.57], [7.17, 5.15, 7.6], [5.92, 4.48, 9.7], [4.63, 6.68, 9.64], [2.1, 6.57, 9.65], [3.48, 4.47, 9.6], [4.81, 8.22, 11.75], [5.0, 5.81, 11.86], [2.56, 7.45, 11.85], [2.37, 4.16, 11.86]], "top_of_the_easiest_route_A": [[2.48, 4.38, 21.23], [2.49, 1.46, 21.23], [-0.05, 2.93, 21.23], [1.62, 0.02, 22.7], [4.19, 1.46, 22.7], [1.63, 2.9, 22.7], [-0.05, 8.76, 21.23], [-0.04, 5.84, 21.23], [-2.58, 7.31, 21.23], [-0.9, 4.4, 22.7], [1.66, 5.84, 22.7], [-0.9, 7.28, 22.7], [5.01, 8.76, 21.23], [5.01, 5.84, 21.23], [2.48, 7.31, 21.23], [4.15, 4.4, 22.7], [6.72, 5.84, 22.7], [4.15, 7.28, 22.7], [0.8, 1.46, 24.98], [-0.38, 3.5, 25.01], [2.15, 3.8, 25.01], [3.15, 1.46, 25.01], [-1.73, 5.84, 24.98], [-2.91, 7.88, 25.01], [-0.38, 8.18, 25.01], [0.62, 5.84, 25.01], [3.32, 5.84, 24.98], [2.14, 7.88, 25.01], [4.68, 8.18, 25.01], [5.68, 5.84, 25.01], [1.63, -0.02, 14.06], [4.12, 1.47, 14.01], [1.62, 2.9, 14.05], [2.48, 4.37, 15.49], [2.48, 1.45, 15.51], [-0.08, 2.92, 15.47], [1.63, -0.01, 16.92], [4.16, 1.45, 16.91], [1.63, 2.91, 16.92], [5.01, -0.0, 18.35], [2.48, 1.46, 18.36], [-0.06, 2.92, 18.35], [1.64, -0.0, 19.81], [4.16, 1.46, 19.8], [1.64, 2.92, 19.8], [-0.93, 4.37, 13.92], [1.66, 5.81, 14.0], [-0.87, 7.28, 14.01], [-0.05, 8.75, 15.48], [-0.05, 5.82, 15.46], [-2.58, 7.28, 15.48], [-0.9, 4.38, 16.88], [1.63, 5.83, 16.91], [-0.89, 7.29, 16.9], [2.48, 4.38, 18.36], [-0.05, 5.83, 18.35], [-2.58, 7.3, 18.36], [-0.89, 4.38, 19.8], [1.64, 5.84, 19.8], [-0.89, 7.3, 19.8], [4.16, 4.37, 14.04], [6.71, 5.82, 13.97], [4.15, 7.28, 14.01], [4.99, 8.76, 15.45], [5.02, 5.85, 15.48], [2.48, 7.28, 15.5], [4.17, 4.38, 16.91], [6.69, 5.84, 16.9], [4.16, 7.3, 16.9], [7.53, 4.38, 18.36], [5.01, 5.84, 18.35], [2.48, 7.29, 18.36], [4.17, 4.38, 19.8], [6.69, 5.84, 19.8], [4.17, 7.3, 19.8], [2.05, 0.72, 1.37], [0.85, 2.94, 1.37], [3.34, 2.94, 1.36], [4.59, 0.79, 1.38], [3.35, 0.04, 3.44], [2.1, 2.23, 3.44], [-0.44, 2.25, 3.44], [0.81, 0.04, 3.44], [0.84, 1.53, 5.49], [-0.43, 3.72, 5.54], [2.1, 3.71, 5.5], [3.38, 1.52, 5.51], [2.11, 0.81, 7.55], [0.84, 3.01, 7.57], [3.38, 3.0, 7.55], [4.65, 0.79, 7.64], [3.32, 0.1, 9.66], [2.09, 2.32, 9.6], [-0.42, 2.26, 9.67], [0.9, 0.1, 9.64], [1.96, 1.23, 11.8], [0.34, 3.21, 11.8], [-0.48, 5.1, 1.38], [-1.68, 7.32, 1.37], [0.81, 7.32, 1.37], [2.06, 5.17, 1.37], [0.82, 4.42, 3.44], [-0.45, 6.6, 3.45], [-2.96, 6.61, 3.44], [-1.72, 4.42, 3.46], [-1.7, 5.89, 5.54], [-2.96, 8.09, 5.49], [-0.43, 8.09, 5.51], [0.82, 5.9, 5.53], [-0.43, 5.19, 7.67], [-1.69, 7.37, 7.56], [0.83, 7.38, 7.6], [2.1, 5.18, 7.56], [0.9, 4.46, 9.7], [-0.46, 6.72, 9.7], [-3.01, 6.66, 9.65], [-1.62, 4.49, 9.94], [-0.03, 8.5, 11.84], [0.35, 5.71, 11.79], [-2.0, 6.45, 11.8], [-2.25, 8.85, 11.76], [4.58, 5.1, 1.37], [3.37, 7.32, 1.37], [5.86, 7.32, 1.36], [7.12, 5.17, 1.37], [5.88, 4.43, 3.43], [4.61, 6.61, 3.44], [2.08, 6.61, 3.44], [3.34, 4.42, 3.43], [3.35, 5.9, 5.49], [2.08, 8.09, 5.5], [4.62, 8.09, 5.53], [5.9, 5.92, 5.48], [4.66, 5.22, 7.51], [3.35, 7.38, 7.57], [5.91, 7.4, 7.61], [7.2, 5.21, 7.54], [5.98, 4.5, 9.53], [4.62, 6.72, 9.61], [2.09, 6.59, 9.63], [3.48, 4.51, 9.55], [4.27, 8.81, 11.83], [5.7, 6.89, 11.77], [3.5, 5.89, 11.7], [2.1, 7.6, 11.8], [2.92, 3.5, 11.84]]}, "notes_on_the_results": {"doubts": ["For Mo in place of Cu, with one Cu vacancy, at the interface: its highest hop along [-101] moves 5 atoms at once, by 7.5 Å in all, in a cell only 8.8 Å wide, so its barrier may depend on that width.", "For Mo in place of Cu, with one Cu vacancy, at the interface: its highest hop along [1-21] moves 5 atoms at once, by 7.5 Å in all, in a cell only 8.8 Å wide, so its barrier may depend on that width."]}, "run_times": ["search for forms and paths on the learned potential PET-MAD, 15 runs (107 to 147 atoms): 1 to 4,255 s each on 8 vCPUs (AMD EPYC, AMD EPYC 9755, Intel Xeon).", "search for forms and paths on the learned potential PET-MAD, 2 runs (146 to 148 atoms): 1,019 to 2,938 s each on 16 vCPUs (Intel Xeon 6975P-C).", "force constants on the learned potential PET-MAD, from which DFT's optimiser starts, 10 runs (146 to 147 atoms): 57 to 164 s each on 8 vCPUs (AMD EPYC 9755).", "r²SCAN relaxations of forms, paths and saddles in the DFT code, 14 runs (146 to 147 atoms): 18 to 233 s each on one H100.", "r²SCAN single point, with a search for lower electronic states, in the DFT code, 13 runs (107 to 147 atoms): 35 to 69 s each on one H100.", "PBEsol stresses of the perfect crystal, for its lattice, in the DFT code (1 atoms): 4 s on 16 vCPUs (AMD EPYC).", "PBEsol single point, with a search for lower electronic states, in the DFT code, 9 runs (107 to 147 atoms): 24 to 37 s each on one H100.", "RPBE stresses of the perfect crystal, for its lattice, in the DFT code (1 atoms): 5 s on 16 vCPUs (AMD EPYC).", "RPBE single point, with a search for lower electronic states, in the DFT code, 9 runs (107 to 147 atoms): 26 to 37 s each on one H100.", "r²SCAN single point, with a search for lower electronic states, in the DFT code (147 atoms): 59 s on one H200.", "PBEsol single point, with a search for lower electronic states, in the DFT code (147 atoms): 34 s on one H200.", "RPBE single point, with a search for lower electronic states, in the DFT code (147 atoms): 35 s on one H200.", "r²SCAN relaxations of forms, paths and saddles in the DFT code, 8 runs (107 to 108 atoms): 448 to 1,372 s each on 16 vCPUs (AMD EPYC 9755, Intel Xeon 6975P-C, Intel Xeon Platinum 8488C)."]}